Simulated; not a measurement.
{"formula": "TaZn2In", "space_group": "P4/mmm", "property": "Bader charges", "method": {"name": "r²SCAN, with Bader's analysis of the density", "program": "our DFT code", "known_error": "In our tests on over 100 crystals, our DFT code's and VASP's mean charges of an element differed by 0.01 e in the median, and by about 0.3 e at most, in perchlorates, where our DFT code's match a calculation with all the electrons."}, "notes": ["A Bader charge is not an oxidation state: in a salt it's usually smaller, and in an alloy it also counts how the atoms share the space.", "Our own script averages the atoms' charges, and gives any maximum of the density on a bond between two like atoms of a non-metal or metalloid to those atoms.", "Electrons between the atoms, as in an electride, count as an atom's unless the density has a maximum there.", "The values leave out spin–orbit coupling."], "structure": {"cell": {"a": 4.074, "c": 3.983}, "sites": [["Ta", "1a", 0, 0, 0], ["Zn", "2e", 0, 0.5, 0.5], ["In", "1c", 0.5, 0.5, 0]], "relaxed_in": "r²SCAN", "starting_structure": "a calculated one from the Alexandria database"}, "values": {"mean_charges_e": {"Ta": 0.71, "Zn": -0.27, "In": -0.18}, "mean_basin_volumes_Å3": {"Ta": 17.2, "Zn": 15.1, "In": 18.8}}, "ground_state": {"method": "r²SCAN", "program": "our DFT code", "energy_above_hull_meV_per_atom": 120, "magnetic_order": "none"}, "run_times": {"this_property": ["Our DFT code, r²SCAN single point with Bader charges (4 atoms, 3,168 k-points): 30 s on 4 vCPUs (Intel Xeon)."]}}